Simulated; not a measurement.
{"formula": "TaCrNi", "space_group": "Amm2", "property": "magnetocrystalline anisotropy and orbital moments", "method": {"name": "r²SCAN with spin–orbit coupling, in the projected form, by second variation, summed by tetrahedra, without the spins' canting", "program": "dft", "known_error": "On 20 ferromagnetic metals in our tests, given their measured structures and orders, it had the measured easy direction for 16 and the anisotropy constant within a factor of two for 10, but another order can reverse its sign. r²SCAN has no unique form for spins that can tilt. On 60 random magnets with small cells, in the DFT code but with smearing, older PAW data and coarser k-meshes, the spin–orbit part in its multicollinear form, which we trust less, differed from the projected form's by a median of 21%, and had the other sign for 6."}, "notes": ["With so heavy an element, second variation can be a third off a self-consistent result.", "The anisotropy is for 0 K, and includes the dipolar energy. We haven't tested the orbital moments against measurements.", "The remaining notes are on the crystal's structure and ground state.", "r²SCAN puts the magnetic metals Cr, Fe and Co too low in energy beside many of their compounds, so one that has been made can seem unstable, most of all where that element is among its competing phases.", "r²SCAN can give a metal moments that are too large, or that the real one lacks, and can choose the wrong order."], "caution": "The crystal's structure or ground state is in some doubt; see the notes after the results.", "structure": {"cell": {"a": 7.929, "b": 4.808, "c": 8.445}, "sites": [["Ta", "4c", 0.1882, 0, 0], ["Ta", "4c", 0.3159, 0, 0.3305], ["Cr", "4c", 0.2559, 0, 0.6644], ["Cr", "4d", 0, 0.2438, 0.2515], ["Ni", "2a", 0, 0, 0.4982], ["Ni", "2b", 0.5, 0, 0.8343], ["Ni", "4e", 0.5, 0.2452, 0.0797]], "relaxed_in": "r²SCAN", "starting_structure": "a calculated one from the Materials Project"}, "values": {"anisotropy_constant_MJ_per_m3": 0.59, "anisotropy_energy_meV_per_magnetic_atom": 0.15, "easy_axis": "[0 0.57 1]", "hard_axis": "a", "direction_is_clear_of_the_k_point_error": true, "spin_magnetisation_T": 0.17, "orbital_moments_μB": {"spins along [0 0.57 1]": {"Ta1": -0.017, "Ta2": -0.025, "Cr1": -0.029, "Cr2": -0.035, "Ni1": 0.019, "Ni2": -0.013, "Ni3": -0.003}, "spins along [0 1 −0.18]": {"Ta1": -0.017, "Ta2": -0.03, "Cr1": -0.022, "Cr2": -0.048, "Ni1": 0.011, "Ni2": -0.001, "Ni3": -0.006}}}, "ground_state": {"method": "r²SCAN", "program": "dft", "energy_above_hull_meV_per_atom": 116, "magnetic_order": "ferrimagnetic", "kind_of_order_is_decided_in_this_method": false}, "notes_on_the_results": {"notes": ["In the calculated order, spins are opposed in all of the Cr2–Cr2 pairs at 2.34 Å and in all at 2.46 Å. An element's sites are numbered as they come in the structure. The real crystal's pattern can be another.", "Spin–orbit coupling is added to the collinear state by second variation. In r²SCAN the spin moments within atomic spheres are Ta1 −0.21; Ta2 −0.29; Cr1 1.68; Cr2 ±1.72; Ni1 0.15; Ni3 0.06 and 0.02 μB.", "The easiest direction is [0 0.57 1]. Spins along [0 1 −0.18] cost 0.149 meV per magnetic atom more, and along a, the hardest, 0.531. The barrier between the first two is K = 0.59 MJ/m³, to within about 0.06 from the k-points and how they are summed. The order has less symmetry than the crystal, and these directions are for one of its domains.", "In meV per magnetic atom, the energy along [0 1 −0.18] less that along [0 0.57 1] is made of +0.137 from spin–orbit coupling in second variation with smearing, +0.006 from removing the smearing and +0.005 from the dipolar fields between the atoms (without a sample's shape). Half the change in each element's spin–orbit energy is Ta +0.136, Cr +0.013, Ni −0.014. That splits what two elements cause together equally between them, and would add up to the first part if second order were exact.", "Orbital moments are means over a site's atoms, projected on orthogonalised (Löwdin) atomic orbitals, in second variation, and positive where parallel to the atom's spin.", "The anisotropy field 2|K|/M would be 8.8 T and the hardness 5.08, but no field, magnetic hardness or energy product is given as a value where μ₀M is under 0.2 T.", "The dipolar part is summed over the spin density of the run without spin–orbit coupling. It leaves out each atom's field on itself, taking an atom to be all the points that lie nearest to it. With touching spheres as the atoms, it would be +0.006 meV per magnetic atom, in place of +0.005.", "In its projected form, r²SCAN sees the spin density only along the direction that is being tested, so a tilt of the spins away from that direction has no exchange field. Symmetry lets the spins cant when they lie along some of these directions. The projected form leaves out the energy of that canting, which can exceed the whole anisotropy, and reverse its sign.", "The finest k-mesh has 6,912 points. The directions' energies are summed on it by tetrahedra, which have no smearing but converge more slowly with the k-mesh. The density, the spin and orbital moments and the elements' shares have a Gaussian smearing of 0.1 eV. The PAW data and the cutoff, of 528 eV, are the defaults of the DFT code.", "The remaining notes are on the crystal's structure and ground state.", "The magnetic order is undecided, since the lowest states are too close to rank with confidence.", "In its magnetic order, a distortion shifts atoms by up to 0.06 Å, which is averaged out in the structure that is given."]}, "run_times": {"this_property": ["r²SCAN single point (12 atoms, 256 k-points, spin-polarised): 43 s on 16 vCPUs (Intel Xeon).", "NumPy and SciPy, dipolar sum over the spin density: 3 s on 16 vCPUs (Intel Xeon).", "r²SCAN single point with force-theorem magnetic anisotropy, continued from the converged state, 2 runs (12 atoms, 256 k-points, spin-polarised): 7.6 min (2,048-point k-mesh for the non-self-consistent bands) and 27 min (6,912-point k-mesh for the non-self-consistent bands) on 16 vCPUs (Intel Xeon).", "Together these used 9.4 vCPU-hours."]}}